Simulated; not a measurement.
{"formula": "BaPb3I8", "space_group": "R-3m", "property": "orbital make-up of the electronic states", "method": {"name": "r²SCAN+rVV10, with Löwdin's projections of the states", "program": "our DFT code", "known_error": "In our tests on 61 crystals, our DFT code and VASP agreed within 0.05 eV on a centre and 1 point on a share nine times in ten, but another choice of orbitals often changes a share by 10 to 60% of itself, and typically moves a centre by 0.1 eV, or by 0.3 for an early metal's d and 0.7 for a metal's p."}, "notes": ["Our DFT code projects the states on free atoms' orbitals, made orthogonal by Löwdin's method, and our own script averages over energy, so counts and shares are approximate.", "A shell's centre is the mean energy of the middle 80% of its filled states, over all its element's atoms, and its marks are the means around their 10% and 90% points. Its count includes its share of the bonds, so a formally empty shell has one too.", "Energies are from the valence-band top, and states are counted down to −17 eV. A shell may have gaps between its marks, so its centre is a mean and needn't be a level. Weight in a distant band can pull a mark far out, and the centre too.", "The shares of the highest filled and the lowest empty state are means over any states that are degenerate with them. Those within 0.3 eV can differ, since a flatter band nearby can outweigh that state.", "The rest of the states lies in shells that aren't named, such as most elements' outer s, or in no orbital, as between the atoms. Most metals' empty p shells aren't projected on, so their neighbours' counts and shares take in part of that weight.", "The empty d shell of Ba is projected on for the shares, and not for the counts.", "The d shell of Ba is wide enough to take in part of the neighbours' states, so its weight in the filled states can be too high.", "These states are calculated without spin–orbit coupling, which would split Ba 5p, I 5p and Pb 6p.", "The remaining notes are on the crystal's structure and ground state.", "Without spin–orbit coupling, the gap in r²SCAN+rVV10 of a halide of Tl or Pb is typically about 10% too narrow.", "With spin–orbit coupling a gap in r²SCAN+rVV10 is usually too narrow, so it needn't be nearer the real one than the gap without."], "values": {"filled_shells": {"Ba 5p": {"electrons_per_atom": 6.0, "centre_eV": -12.3, "lower_mark_eV": -12.8, "upper_mark_eV": -11.1}, "Pb 6s": {"electrons_per_atom": 2.0, "centre_eV": -6.78, "lower_mark_eV": -8.3, "upper_mark_eV": -1.6}, "Pb 6p": {"electrons_per_atom": 1.6, "centre_eV": null, "lower_mark_eV": null, "upper_mark_eV": -1.3}, "I 5p": {"electrons_per_atom": 5.4, "centre_eV": -1.33, "lower_mark_eV": -2.5, "upper_mark_eV": -0.4}}, "shares_within_0.3_eV_of_the_valence_band_top_percent": {"I 5p": 86, "Pb 6s": 13, "Pb 6p": 1, "the rest": 1}, "shares_within_0.3_eV_of_the_conduction_band_bottom_percent": {"Pb 6p": 81, "I 5p": 6, "the rest": 13}, "shares_of_the_highest_filled_state_percent": {"I 5p": 85, "Pb 6s": 14}, "shares_of_the_lowest_empty_state_percent": {"Pb 6p": 84, "I 5p": 1, "the rest": 15}}, "structure": {"cell": {"a": 4.689, "c": 84.007}, "sites": [["Ba", "3a", 0, 0, 0], ["Pb", "3b", 0, 0, 0.5], ["Pb", "6c", 0, 0, 0.4184], ["I", "6c", 0, 0, 0.0636], ["I", "6c", 0, 0, 0.1451], ["I", "6c", 0, 0, 0.2267], ["I", "6c", 0, 0, 0.309]], "relaxed_in": "r²SCAN+rVV10", "starting_structure": "a calculated one, made by putting other elements into a structure from the Materials Project or the Crystallography Open Database and relaxing it with the learned potential PET-OMat"}, "ground_state": {"method": "r²SCAN+rVV10", "program": "our DFT code", "energy_above_hull_meV_per_atom": 42, "magnetic_order": "none"}, "notes_on_the_results": {"notes": ["Part of Pb 6p lies far down, among the s bands, which pull its lower mark down to −10.7 eV, and can pull its centre too, which comes out at −2.90 eV, so neither is given as a value.", "The highest energy at which Ba 5p holds most of the states is −12.19 eV, with no empty range between that and the next filled states.", "The remaining notes are on the crystal's structure and ground state.", "Another structure of this formula, one from Alexandria in space group R-3m too but with its atoms arranged differently, lies 8 meV per atom below the crystal."]}, "run_times": {"this_property": ["Our DFT code, r²SCAN+rVV10 single point with density of states, 2 runs (12 atoms, 6×6×6 k-mesh, 14×14×14 k-mesh for the density of states): 2.8 to 3.1 min each on 16 vCPUs (Intel Xeon).", "Of these, the runs added for the analysis of the shells (methods run: r²SCAN+rVV10) used 45 vCPU-minutes.", "Of these, the runs added for the analysis of the band edges (methods run: r²SCAN+rVV10) used 50 vCPU-minutes.", "A calculation may also rest on runs that weren't added for it."]}}